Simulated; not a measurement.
{"formula": "LaRuSiN", "space_group": "P4/nmm", "property": "Bader charges", "method": {"name": "r²SCAN, with Bader's analysis of the density", "program": "our DFT code", "known_error": "In our tests on over 100 crystals, our DFT code's and VASP's mean charges of an element differed by 0.01 e in the median, and by about 0.3 e at most, in perchlorates, where our DFT code's match a calculation with all the electrons."}, "notes": ["A Bader charge is not an oxidation state: in a salt it's usually smaller, and in an alloy it also counts how the atoms share the space.", "Our own script averages the atoms' charges, and gives any maximum of the density on a bond between two like atoms of a non-metal or metalloid to those atoms.", "Electrons between the atoms, as in an electride, count as an atom's unless the density has a maximum there."], "structure": {"origin_choice": 2, "cell": {"a": 4.042, "c": 8.143}, "sites": [["La", "2c", 0.25, 0.25, 0.3389], ["Ru", "2a", 0.75, 0.25, 0], ["Si", "2c", 0.25, 0.25, 0.8525], ["N", "2c", 0.25, 0.25, 0.6346]], "relaxed_in": "r²SCAN", "starting_structure": "a calculated one from the Alexandria database"}, "values": {"mean_charges_e": {"La": 1.82, "Ru": -1.08, "Si": 1.29, "N": -2.03}, "mean_basin_volumes_Å3": {"La": 20.5, "Ru": 19.5, "Si": 9.3, "N": 17.3}}, "ground_state": {"method": "r²SCAN", "program": "our DFT code", "energy_above_hull_meV_per_atom": 0, "magnetic_order": "none"}, "run_times": {"this_property": ["Our DFT code, r²SCAN single point with Bader charges (8 atoms, 648 k-points): 32 s on 4 vCPUs (AMD EPYC)."]}}